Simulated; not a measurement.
{"title": "HF turning OH into H₂O, on bare MgO(100) (after 1 HF)", "sort": "an anion's removal by an acid", "process": "chemical etching, by neutral molecules or atoms in a vacuum, with no ions, light or solvent", "equation": "*Mg + *OH + HF(g) → *Mg–F + H₂O(g)", "notation": "A star marks an atom that is bound to the rest of the solid, a dot a dangling bond, and (g) one molecule or atom in the gas. A cation is written with every halogen that touches it, shared ones included, and without its other anions, so that isn't its valence.", "surface": "bare MgO(100). The surface had already been through *Mg + *O + HF(g) → *Mg–F + *O–H. Each earlier step gave the lowest such product that a search found, whatever its barrier.", "molecules": ["HF, hydrogen fluoride"], "series": [{"series": "A molecule parts over two of the surface's atoms (the etchant: HF; the proton's relay: none; the earlier steps: 1 × HF on one anion; the atoms to which its halves are drawn: a cation and OH)", "what_changes": "the surface and its site", "here": "bare MgO(100); Mg and OH"}, {"series": "A molecule parts over two of the surface's atoms (the etchant: HX; the proton's relay: none; the surface: bare MgO(100); the earlier steps: 1 × HX on one O; the atoms to which its halves are drawn: Mg and OH)", "what_changes": "the halogen X", "here": "F"}], "method": {"slab": "The slab was cut from the bulk crystal, with 3 planes, of which the lowest is held. Its back is bare and relaxed. For this record DFT relaxed all but the 32 held atoms of the slab's 98 (Mg₄₈HO₄₈F), in a periodic cell of 11.87 by 11.87 Å at 90° (1.41 nm²) that is 22.5 Å high. The cell's sides and the held atoms' places were set beforehand, with our DFT code, another plane-wave PAW code.", "dft": "Plane-wave PAW DFT in VASP 6.6.1, with a cutoff of 500 eV, the Γ point alone, Gaussian smearing of 0.01 eV and a dipole correction. Each gas is one molecule in a box, at the same cutoff. The PAW datasets are VASP's F_GW_new, H_GW, Mg and O_GW_new, whose projectors are applied in real space on slabs. Structures were converged on r²SCAN+rVV10's own forces, to 0.03 eV/Å unless a doubt says otherwise, by our optimiser, in which a learned potential only chooses the next point. Each energy is then a single point from a fresh start, with its total moment held at a whole number. Where a closed shell on a slab had orbitals that polarise easily, or a narrow gap, a start with opposed moments was tried too, and a triplet if that won, if the gap was narrow or, in r²SCAN+rVV10, if one atom had filled and empty levels close together. A molecule with a small gap was tried at other total moments. Other methods began from r²SCAN+rVV10's moments, and on a slab kept an open shell's total. The lowest state is given, and that search can miss a lower one. The values in HSE06-D3(BJ), rev-vdW-DF2 and RPBE are such single points on r²SCAN+rVV10's structures, and not those methods' own minima or saddles. RPBE has no dispersion term, so can put a state that dispersion binds, as it does a large adsorbed molecule, far too high. Short launches in RPBE start each run, seed its spins, and print the charges of r²SCAN+rVV10's orbitals, which they then hold still. Their energies and forces, of which VASP can warn, aren't used. HSE06's exact exchange is on VASP's coarser grid (PRECFOCK = Fast), which by an estimate puts about 1% of such cases off by 0.02 to 0.05 eV, or over 10% of a small value.", "search": "Paths were searched with the potential PET-MAD (PET-MAD-S 1.6, learned from r²SCAN without spin), with D3(BJ) added. From 5 choices of reacting atoms it relaxed 240 poses with the bonds half made, tried to climb from 2 of them to saddles, and drove the bonds from 78 other starts, and found 1 path. One of the lowest paths was then tried in DFT. A path, or another reaction altogether, may exist. Beside those counts, a second search from 21 new starts, with another learned potential, offered DFT no further path. The lowest product was also sought by a second search, from new starts.", "zero_point_terms": "They are harmonic, from the vibrations of 20 atoms at and around the reacting bonds, with all the others held. DFT's are from central differences of 0.03 Å, which soften the turning of an X–H, so that a free H₂'s or HF's reads up to about 200i cm⁻¹. "}, "known_errors": ["This sort of step hasn't been checked against measurements. Where 17 saddles from the same search were set against experiments, mostly for small molecules on silicon and metals, r²SCAN+rVV10's energy from the gas was off by 0.38 eV on average (70% of their mean size), and too low in 16. These checks, and any counts of repeated searches, are from calculations in our DFT code, another code. The quickest 26 of 28 steps that were searched afresh in both codes had the same sort of outcome, though in one a search found only a part of the path. Their r²SCAN+rVV10 barriers and other energies differed by a mean 0.018 eV (under 2%), and by at most 0.05 eV but for two reaction energies (0.13 and 0.28 eV), whose searches probably found different products. The other 2 weren't compared.", "In a random 44 steps with a whole barrier, a harder search from another seed moved that by a mean 0.04 eV (3%), and lowered no highest saddle by over 0.05 eV, but in two it found only a barrier 0.3 or 0.5 eV (5 or 48%) higher. Of eight with a partial or stray path, it lowered one by 1.05 eV (75% of those barriers' mean). Of 11 with no barrier, it gave a saddle in one. ", "Energies are electronic ones, extrapolated to no smearing, with no zero-point, thermal or entropy terms and no spin–orbit coupling. They hold for this slab and coverage, and the slab's size wasn't varied for this case.", "A surface that earlier steps prepared may not be in its lowest form. "], "reacting_bonds": {"mechanism_searched": "The molecule's F goes to Mg. Its H goes to OH, which leaves as H₂O.", "where_the_product's_search_began": "over two bonded atoms", "bonds_to_form": ["Mg65–F99", "O81–H100"], "bonds_to_break": ["F99–H100"], "bonds_free_to_break_or_stay": ["O81–Mg33", "O81–Mg65", "O81–Mg66", "O81–Mg69", "O81–Mg70"]}, "outcome": "No path for this step was found, so the barrier is unknown. The search ended thus: “It reacted in another way first.” The product is the lowest that a separate search with the potential found, relaxed by DFT.", "values": [{"quantity": "barrier", "definition": "No path was found.", "eV": null}, {"quantity": "adsorption energy", "definition": "The energy of the adsorbed complex less that of the reactants apart. It's negative where the gas binds, before it reacts. Only places near the reacting sites were searched.", "eV": {"r²SCAN+rVV10": -1.33, "HSE06-D3(BJ)": -1.22, "rev-vdW-DF2": -1.17, "RPBE": -0.84}, "agreement": "The slab's 3 methods with dispersion agree on the sign, and span 0.16 eV, or 12% of r²SCAN+rVV10's value. RPBE, without dispersion, has the same sign as r²SCAN+rVV10.", "zero_point_term_to_add_eV": {"r²SCAN+rVV10": 0.07}}, {"quantity": "reaction energy", "definition": "The energy of the products apart less that of the reactants apart. It's negative where the step releases energy.", "eV": {"r²SCAN+rVV10": -0.34, "HSE06-D3(BJ)": -0.2, "rev-vdW-DF2": -0.34, "RPBE": -0.48}, "agreement": "The slab's 3 methods with dispersion agree on the sign, and span 0.14 eV, or 41% of r²SCAN+rVV10's value. RPBE, without dispersion, has the same sign as r²SCAN+rVV10.", "zero_point_term_to_add_eV": {"r²SCAN+rVV10": 0.0}}], "states": {"about": "All of these are r²SCAN+rVV10's, unless a key names another method. An atom's number is its place in the cell, and a bonded neighbour is any atom within about 1.3 times the sum of the covalent radii, which at a saddle can be a mere contact. Energies count from the surface before the step, with any arriving gas far away. Stiff vibrations are the harmonic ones above 1300 cm⁻¹, of the atoms around the reacting bonds alone. A slab's gap and edges are those of the whole thin slab at its k-points, surface states and underside included, so they aren't the material's own. Where a molecule has no bound empty level, its LUMO is a state of its box. The dipole is the whole cell's, and is positive where its positive end is on top. Bader's charges are from VASP's smooth valence density, in basins that critic2 found, and in tests lay up to 0.23 e from those of our DFT code (about 6% of Si's, and 10% of H's). ", "in_order": [{"state": "the surface before the step", "is": "a minimum", "lengths_Å": {"O81–Mg33": 2.21, "O81–Mg65": 2.39, "O81–Mg66": 2.18, "O81–Mg69": 2.18, "O81–Mg70": 2.06}, "stiff_vibrations_per_cm": [2384], "bonded_neighbours_Å": {"Mg33": "O49 2.07, O50 2.08, O53 2.09, O17 2.10, O54 2.11, O81 2.21", "Mg65": "F97 1.93, O96 2.01, O84 2.13, O93 2.13, O49 2.26, O81 2.39", "Mg66": "O94 2.04, O50 2.06, O93 2.09, O82 2.11, O81 2.18", "Mg69": "O88 2.04, O53 2.06, O84 2.09, O85 2.11, O81 2.18", "Mg70": "O86 2.03, O81 2.06, O54 2.06, O82 2.11, O85 2.11", "O81": "H98 1.04, Mg70 2.06, Mg66 2.18, Mg69 2.18, Mg33 2.21, Mg65 2.39"}, "bader_charges_e": {"Mg33": 1.67, "Mg65": 1.68, "Mg66": 1.68, "Mg69": 1.68, "Mg70": 1.67, "O81": -1.59}, "gap_eV": {"r²SCAN+rVV10": 4.14, "HSE06-D3(BJ)": 4.92}, "band_edges_from_the_vacuum_eV": {"r²SCAN+rVV10": {"highest_filled": -5.99, "lowest_empty": -1.85}, "HSE06-D3(BJ)": {"highest_filled": -6.66, "lowest_empty": -1.74}}, "dipole_e_Å": -0.42}, {"state": "the arriving gas", "is": "a molecule of HF", "lengths_Å": {"F99–H100": 0.92}, "stiff_vibrations_per_cm": [4055], "bonded_neighbours_Å": {"F99": "H100 0.92", "H100": "F99 0.92"}, "bader_charges_e": {"F99": -0.77, "H100": 0.77}, "homo_lumo_gap_eV": {"r²SCAN+rVV10": 9.72, "HSE06-D3(BJ)": 10.73}}, {"state": "the adsorbed complex", "is": "a minimum off the path, the lowest that was found with the gas whole, which may lie at another site", "energy_eV": -1.33, "lengths_Å": {"F99–H100": 1.1, "F99–Mg66": 2.01, "H100–F97": 1.2}, "stiff_vibrations_per_cm": [1369, 1659, 3605], "bonded_neighbours_Å": {"Mg66": "F99 2.01, O94 2.02, O82 2.12, O93 2.13, O50 2.20, O81 2.31", "F97": "H100 1.20, Mg65 2.00", "F99": "H100 1.10, Mg66 2.01", "H100": "F99 1.10, F97 1.20"}, "bader_charges_e": {"Mg66": 1.69, "F97": -0.82, "F99": -0.83, "H100": 0.74, "sum over the atoms from the gas": -0.08}, "gap_eV": {"r²SCAN+rVV10": 4.13, "HSE06-D3(BJ)": 4.93}, "dipole_e_Å": -0.45, "other_bonds_since_the_reactants": "Mg66–F99 and F97–H100 formed"}, {"state": "the surface after the step", "is": "a minimum", "lengths_Å": {"Mg65–F99": 2.04}, "bonded_neighbours_Å": {"Mg33": "F97 1.98, O17 2.03, O50 2.07, O49 2.07, O54 2.12, O53 2.12", "Mg65": "F99 2.04, F97 2.37, O96 2.07, O93 2.10, O84 2.18, O49 2.31", "Mg66": "F99 2.03, F97 2.37, O94 2.07, O93 2.10, O82 2.18, O50 2.31", "Mg69": "O88 2.01, O53 2.06, O84 2.07, O85 2.08, F97 2.05", "Mg70": "O86 2.02, O54 2.06, O82 2.07, O85 2.08, F97 2.05", "F99": "Mg66 2.03, Mg65 2.04"}, "bader_charges_e": {"Mg33": 1.67, "Mg65": 1.7, "Mg66": 1.7, "Mg69": 1.68, "Mg70": 1.68, "F99": -0.89}, "gap_eV": {"r²SCAN+rVV10": 4.1, "HSE06-D3(BJ)": 4.92}, "band_edges_from_the_vacuum_eV": {"r²SCAN+rVV10": {"highest_filled": -5.84, "lowest_empty": -1.75}, "HSE06-D3(BJ)": {"highest_filled": -6.53, "lowest_empty": -1.61}}, "dipole_e_Å": -0.33, "other_bonds_since_the_reactants": "Mg33–F97, Mg66–F97, Mg66–F99, Mg69–F97 and Mg70–F97 formed, and Mg65–F97 parted"}, {"state": "the leaving gas", "is": "a molecule of H₂O", "lengths_Å": {"O81–H100": 0.96}, "stiff_vibrations_per_cm": [1634, 3782, 3885], "bonded_neighbours_Å": {"O81": "H98 0.96, H100 0.96", "H100": "O81 0.96"}, "bader_charges_e": {"O81": -1.23, "H100": 0.61}, "homo_lumo_gap_eV": {"r²SCAN+rVV10": 7.19, "HSE06-D3(BJ)": 7.96}}]}, "structures": {"about": "Positions in Å of the reacting groups and the atoms that hold them, with the vacuum along +z. The minima and saddles are r²SCAN+rVV10's. The slab is periodic in its plane, so two bonded atoms may be printed a cell apart.", "the surface before the step": "O17 1.46 1.48 6.00; Mg33 1.45 1.46 8.10; O49 -0.01 0.00 8.15; O50 -0.01 2.95 8.13; O53 2.94 0.01 8.13; O54 2.94 2.95 8.13; Mg65 -0.12 -0.11 10.40; Mg66 -0.07 3.01 10.19; Mg69 3.00 -0.06 10.19; Mg70 3.01 3.03 10.19; O81 1.56 1.57 10.30; O82 1.47 4.45 10.23; O84 1.48 -1.50 10.20; O85 4.44 1.48 10.23; O86 4.45 4.46 10.23; O88 4.44 -1.50 10.22; O93 -1.51 1.49 10.20; O94 -1.51 4.45 10.22; O96 -1.54 -1.53 10.23; F97 0.48 0.49 12.13; H98 1.23 1.24 11.23", "the surface after the step": "O17 1.46 1.48 6.00; Mg33 1.45 1.48 8.03; O49 0.00 0.01 8.14; O50 0.00 2.94 8.14; O53 2.96 -0.01 8.11; O54 2.96 2.96 8.11; Mg65 -0.13 0.03 10.45; Mg66 -0.13 2.92 10.45; Mg69 3.03 -0.08 10.16; Mg70 3.03 3.03 10.16; O82 1.47 4.39 10.27; O84 1.47 -1.44 10.27; O85 4.41 1.48 10.24; O86 4.45 4.46 10.22; O88 4.45 -1.51 10.22; O93 -1.62 1.47 10.13; O94 -1.52 4.44 10.27; O96 -1.52 -1.49 10.27; F97 1.70 1.47 9.99; F99 0.24 1.48 11.84"}, "run_times": ["search for the lowest product with the learned potential PET-MAD and D3(BJ), 2 runs (98 to 100 atoms): 176 to 196 s each on 16 vCPUs (AMD EPYC).", "r²SCAN+rVV10 relaxation in VASP, with the learned potential PET-MAD choosing the steps, 2 runs (96 to 98 atoms): 263 to 385 s each on 16 vCPUs (AMD EPYC, Intel Xeon).", "r²SCAN+rVV10 single point in VASP, after a rough start in RPBE, 12 runs (96 to 100 atoms): 161 to 296 s each on 32 vCPUs (AMD EPYC, Intel Xeon).", "r²SCAN+rVV10 relaxation of a molecule in VASP, with the learned potential PET-MAD choosing the steps, 2 runs (2 to 3 atoms): 112 to 115 s each on 8 vCPUs (AMD EPYC, Intel Xeon).", "r²SCAN+rVV10 single point of a molecule in VASP, after a rough start in RPBE, 2 runs (2 to 3 atoms): 94 to 126 s each on 8 vCPUs (AMD EPYC, Intel Xeon).", "relaxations with the learned potential PET-MAD and D3(BJ), 2 runs (97 to 98 atoms): 89 to 191 s each on 8 vCPUs (AMD EPYC).", "search for the step's paths with the learned potential PET-MAD and D3(BJ), 2 runs (100 atoms): 1,924 to 5,903 s each on 16 vCPUs (AMD EPYC, Intel Xeon).", "starts for a second search with the learned potential PET-MAD and D3(BJ), 2 runs (100 atoms): 372 to 403 s each on 8 vCPUs (AMD EPYC).", "searches for saddles and their ends with a learned potential, and not DFT, 2 runs (100 atoms): 47 to 50 s each on one shared H100.", "r²SCAN+rVV10 relaxation in VASP, with the learned potential PET-MAD choosing the steps, 10 runs (97 to 100 atoms): 189 to 825 s each on 32 vCPUs (AMD EPYC, Intel Xeon).", "r²SCAN+rVV10 search for saddles and their ends in VASP, with the learned potential PET-MAD choosing the steps, 2 runs (100 atoms): 3,464 to 4,482 s each on 32 vCPUs (AMD EPYC, Intel Xeon).", "first guesses at the step's saddles with the learned potential PET-MAD and D3(BJ) (100 atoms): 317 s on 16 vCPUs (AMD EPYC).", "relaxations with a learned potential, and not DFT (97 atoms): 25 s on one shared H100.", "checks of the proposed structures with the learned potential PET-MAD and D3(BJ) (100 atoms): 20 s on 8 vCPUs (AMD EPYC).", "rev-vdW-DF2 single point of a molecule in VASP, after a rough start in RPBE, 2 runs (2 to 3 atoms): 30 to 34 s each on 8 vCPUs (AMD EPYC).", "RPBE single point of a molecule in VASP, after a rough start in RPBE, 2 runs (2 to 3 atoms): 16 to 20 s each on 8 vCPUs (AMD EPYC).", "HSE06-D3(BJ) single point of a molecule in VASP, after a rough start in RPBE, 2 runs (2 to 3 atoms): 26 to 30 s each on 8 vCPUs (AMD EPYC).", "rev-vdW-DF2 single point in VASP, after a rough start in RPBE, 4 runs (97 to 100 atoms): 134 to 172 s each on 16 vCPUs (AMD EPYC, Intel Xeon).", "RPBE single point in VASP, after a rough start in RPBE, 4 runs (97 to 100 atoms): 104 to 136 s each on 16 vCPUs (AMD EPYC, Intel Xeon).", "HSE06-D3(BJ) single point in VASP, after a rough start in RPBE, 4 runs (97 to 100 atoms): 185 to 407 s each on 32 vCPUs (AMD EPYC, Intel Xeon).", "r²SCAN+rVV10 force constants by finite differences in VASP, 4 runs (97 to 100 atoms): 4,699 to 6,552 s each on 32 vCPUs (AMD EPYC).", "r²SCAN+rVV10 force constants by finite differences in VASP, 2 runs (2 to 3 atoms): 263 to 342 s each on 8 vCPUs (AMD EPYC)."]}